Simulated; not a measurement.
{"formula": "CoTe2", "space_group": "Pnnm", "property": "orbital make-up of the electronic states", "method": {"name": "r²SCAN, with Löwdin's projections of the states", "program": "our DFT code", "known_error": "In our tests on 61 crystals, our DFT code and VASP agreed within 0.05 eV on a centre and 1 point on a share nine times in ten, but another choice of orbitals often changes a share by 10 to 60% of itself, and typically moves a centre by 0.1 eV, or by 0.3 for an early metal's d and 0.7 for a metal's p."}, "notes": ["Our DFT code projects the states on free atoms' orbitals, made orthogonal by Löwdin's method, and our own script averages over energy, so counts and shares are approximate.", "A shell's centre is the mean energy of the middle 80% of its filled states, over all its element's atoms, and its marks are the means around their 10% and 90% points. Its count includes its share of the bonds, so a formally empty shell has one too.", "Energies are from the Fermi level, and states are counted down to −12 eV, or −17 for Te 5s and Te 5p. A shell may have gaps between its marks, so its centre is a mean and needn't be a level. Weight in a distant band can pull a mark far out, and the centre too.", "Densities of states are of both spins, and are converged to about 5%, except beside narrow peaks and in dips. Those at the Fermi level are averaged over about 0.1 eV, so beside a steep edge they take in its tail.", "The rest of the states lies in shells that aren't named, such as most elements' outer s, or in no orbital, as between the atoms. Most metals' empty p shells aren't projected on, so their neighbours' counts and shares take in part of that weight.", "These states are calculated without spin–orbit coupling, which would split Te 5p.", "The remaining notes are on the crystal's structure and ground state.", "r²SCAN can give a metal moments that are too large, or that the real one lacks, and can choose the wrong order."], "values": {"filled_shells": {"Co 3d": {"electrons_per_atom": 7.9, "centre_eV": -2.08, "lower_mark_eV": -4.0, "upper_mark_eV": -1.0}, "Te 5s": {"electrons_per_atom": 1.9, "centre_eV": -12.11, "lower_mark_eV": -13.7, "upper_mark_eV": -8.0}, "Te 5p": {"electrons_per_atom": 4.2, "centre_eV": -3.97, "lower_mark_eV": -6.7, "upper_mark_eV": -1.5}}, "states_at_the_fermi_level_per_eV_per_atom": 0.25, "mean_states_per_eV_per_atom_in_ranges_from_the_fermi_level": {"−1.5 to 0 eV": 0.77, "−0.3 to 0 eV": 0.25, "0 to 0.3 eV": 0.31, "0 to 1.5 eV": 0.64}, "shares_at_the_fermi_level_percent": {"Te 5p": 59, "Co 3d": 33, "Te 5s": 4, "the rest": 4}, "states_at_the_fermi_level_per_eV_per_atom_of_its_element": {"Co 3d": 0.26, "Te 5s": 0.014, "Te 5p": 0.22}}, "structure": {"cell": {"a": 5.329, "b": 6.396, "c": 3.938}, "sites": [["Co", "2a", 0, 0, 0], ["Te", "4g", 0.2197, 0.3657, 0]], "relaxed_in": "r²SCAN", "starting_structure": "a measured one from the Crystallography Open Database"}, "ground_state": {"method": "r²SCAN", "program": "our DFT code", "energy_above_hull_meV_per_atom": 0, "magnetic_order": "ferromagnetic"}, "notes_on_the_results": {"notes": ["Within 1.5 eV of the Fermi level the density of states, per eV and atom and averaged over about 0.1 eV, is highest (1.87) at −1.25 eV. It stays above half of that from −2.93 to −0.98 eV. Within 1.5 eV of the Fermi level it is lowest (0.24) at −0.10 eV."]}, "run_times": {"this_property": ["Our DFT code, r²SCAN single point with density of states (6 atoms, 378 k-points, 2,431-point k-mesh for the density of states, spin-polarised): 20 s on 16 vCPUs (AMD EPYC)."]}}